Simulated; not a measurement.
{"formula": "CrPO4", "space_group": "Imma", "property": "magnetic ground state among collinear orders", "method": {"name": "r²SCAN+U (U = 1 eV on Cr)", "program": "dft", "known_error": "On oxides and halides with a U in our tests, it told rightly whether a magnet has a net moment or is an antiferromagnet in 158 of 184, missed measured ordered moments by 0.3 μB on average, and gave an order to 10 of 11 that really have none. Its competing phases and elements may have used one too. Put on one zero, their energies agreed within 0.13 meV per atom in nine of ten, but about one magnetic run in fifty ended in another state."}, "notes": ["The moments are spins alone, and a site's is that within a sphere whose radius is about 0.4 of its atom's shortest bond.", "A label such as Cr1 counts that element's sites, in the structure's order.", "In our tests on oxides, the gap in r²SCAN with a U missed measured ones by 0.5 eV on average, and was about as often too wide as too narrow."], "caution": "Some of these results are doubtful; see the notes after them.", "values": {"magnetic_order": "antiferromagnetic", "kind_of_order_is_decided_in_this_method": true, "net_moment_μB_per_formula_unit": 0.0, "site_moments_μB": {"Cr1": [2.44, -2.44], "Cr2": [2.43, -2.43]}, "list_of_orders": [{"order": "the ground state's order (spins opposed in all of the Cr2–Cr2 pairs at 3.02 Å and none of the Cr1–Cr2 pairs at 3.51 Å)", "energy_meV_per_magnetic_atom": -6.4}, {"order": "spins opposed in all of the Cr2–Cr2 pairs at 3.02 Å, half of the Cr1–Cr2 pairs at 3.51 Å and none of the Cr1–Cr1 pairs at 6.10 Å", "energy_meV_per_magnetic_atom": -4.0}, {"order": "spins opposed in all of the Cr2–Cr2 pairs at 3.02 Å, half of the Cr1–Cr2 pairs at 3.51 Å and all of the Cr1–Cr1 pairs at 6.10 Å", "energy_meV_per_magnetic_atom": -3.8}, {"order": "parallel spins", "energy_meV_per_magnetic_atom": 0}]}, "structure": {"cell": {"a": 10.451, "b": 12.935, "c": 6.316}, "sites": [["Cr", "4a", 0, 0, 0], ["Cr", "8g", 0.25, 0.1343, 0.25], ["P", "4e", 0, 0.25, 0.0823], ["P", "8g", 0.25, 0.5732, 0.25], ["O", "8h", 0, 0.1506, 0.9563], ["O", "8i", 0.1223, 0.25, 0.2271], ["O", "16j", 0.1389, 0.0096, 0.2151], ["O", "16j", 0.224, 0.1362, 0.5557]], "relaxed_in": "r²SCAN+U (U = 1 eV on Cr)", "starting_structure": "a measured one from the Crystallography Open Database"}, "ground_state": {"method": "r²SCAN+U", "program": "dft", "energy_above_hull_meV_per_atom": 0}, "notes_on_the_results": {"notes": ["By their coarse meshes of k-points, the list's energies can be several meV off.", "Spins are opposed in all of the Cr2–Cr2 pairs at 2.99 Å and in none of the Cr1–Cr2 pairs at 3.51 Å. The spins form (010) layers 1.7 to 3.0 Å apart, three up and three down.", "This is the lowest state found from 18 collinear starts. The list's distances and energies, per Cr, are from rougher runs with fewer k-points, on the structure relaxed from parallel spins. With the two compared states relaxed and with the full k-points, this state lies 7.5 meV per Cr below parallel spins. The list leaves out further states, from −2.1 up."]}}